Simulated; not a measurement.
{"material": "amorphous Ti₀.₈Sc₀.₂O₁.₉ on Si", "family": "amorphous insulators on silicon, germanium and other cubic channels", "design": {"channel": "Si", "host": "Ti", "guest": "Sc", "share": 0.2, "nitrogen": 0}, "what": "one periodic stack of amorphous Ti₀.₈Sc₀.₂O₁.₉ and Si(001), with two interfaces", "formula": "Sc8Ti32O92Si88", "method": "A stack is periodic, with two abrupt interfaces on Si(001), and has no native oxide, interlayer, hydrogen or fixed charge. The insulator has just enough extra anions to take the electrons of the faces' cut bonds. The insulator was melted and quenched between the faces by the learned potential PET-MAD, with every mass set to 25 u, under restraints that keep the channel whole, its back bonds free of anions, the anions apart and the film unpolarised. Then r²SCAN relaxed it for up to about eight steps at one k-point, with the channel's inner planes held, and lined up the two sides by the potentials at their atoms. The insulator's edges are medians over 6 cells of the glass alone, which PET-MAD quenched and r²SCAN relaxed. They are from PBE0 with 1/ε∞ of exact exchange, in one snapshot of PET-MAD's zero-point and 300 K vibrations. The channel's edges are HSE06's at r²SCAN's lattice, with the valence edge raised as spin–orbit coupling raises r²SCAN's. The code is our DFT code, but for the channel's lattice and spin–orbit shift and the glass's ε∞, which are VASP's.", "check_against_measurements": {"summary": "This method failed its check, against internal photoemission from one group on 12 channels and photoemission from seven groups on silicon. Between channels, a change in the insulator's conduction edge over the channel's valence edge was 0.68 eV off (root mean square), where 0.5 was allowed and predicting no change gives 0.70. A change of insulator was 0.69 eV off for electrons, against 0.64, and 0.87 for holes, against 0.92. Without silica, both were about twice as far off as predicting no change. Against internal photoemission, the conduction edges of insulators other than silica lay 0.5 eV too low on silicon, on average, and 0.5 eV too high on germanium. Barriers for holes were 0.7 eV too high on average, and Al₂O₃'s and HfO₂'s on silicon 0.9 to 2.3 eV too high. Nine of the alloy channels weren't compared, SiGe among them. The channel's gap, which the barrier for electrons subtracts, is unchecked, as are the density, the permittivity and the bonds.", "properties": {}}, "caveats": ["The potential feels no long-range field, and it sets where the ions near the interface end up, and so the interface's dipole. Melting eight pairs again in r²SCAN moved their mean barriers by up to 0.7 eV, and the standard errors leave that out.", "A stack has a gap if r²SCAN gives it over 0.3 eV at its one k-point. The others are averaged in, and the mean is unsound if they are the majority.", "By our own rule, a cell is partly crystallised if its cations' strongest Bragg peak is over half a perfect crystal's. Glassy ones have 0.15 to 0.4 of it, and some lie between.", "The hybrid's gaps of these glasses can miss those of real films by about 2 eV either way. Silica's is 9.9 eV against a measured 8.9 (Afanas'ev and Stesmans, 2000)."], "against_photoemission": "This very pair wasn't compared. In the check's TiO₂ on Si, the barrier for holes is 1.13 eV above one group's measured value. This design may miss by another amount.", "this_stack": {"electron_barrier_ev": null, "hole_barrier_ev": null, "r2scan_gap_at_one_k_point_ev": 0.025}, "mean_of_all_stacks": {"electron_barrier_ev": null, "hole_barrier_ev": null, "percent_with_a_gap": 10.0}, "partly_crystallised": false, "strongest_bragg_peak_of_the_cations": 0.225, "mean_atom_of_the_channel_faces": {"bonds_to_insulator_anions": 2.062, "bonds_to_insulator_cations": 0.062, "bonds_along_the_face": 0.0, "share_with_under_four_bonds": 0.0}, "largest_force_left_ev_angstrom": 0.133, "quench_ps": 14.1, "structure_from_learned_potential": {"lattice_angstrom": [[10.88, 0.0, 0.0], [0.0, 10.88, 0.0], [0.0, 0.0, 31.533]], "sites_fractional": [["Si", 0.03, 0.0042, 0.4261], ["Si", 0.2158, 0.2311, 0.4327], ["Si", 0.0023, 0.5267, 0.4313], ["Si", 0.2347, 0.7105, 0.4309], ["Si", 0.5099, 0.0312, 0.4333], ["Si", 0.7436, 0.213, 0.4328], ["Si", 0.5242, 0.5177, 0.4277], ["Si", 0.7221, 0.7366, 0.428], ["Si", 0.1105, 0.3752, 0.3905], ["Si", 0.3708, 0.1364, 0.3898], ["Si", 0.1418, 0.8655, 0.3869], ["Si", 0.3745, 0.6132, 0.3856], ["Si", 0.6386, 0.3692, 0.3907], ["Si", 0.8767, 0.1101, 0.3864], ["Si", 0.6098, 0.8801, 0.3892], ["Si", 0.8708, 0.634, 0.3861], ["Si", 0.9951, 0.2471, 0.3453], ["Si", 0.2563, 0.0025, 0.3453], ["Si", 0.0028, 0.7535, 0.3445], ["Si", 0.2432, 0.4916, 0.3452], ["Si", 0.5029, 0.2546, 0.3465], ["Si", 0.7445, 0.9933, 0.3447], ["Si", 0.4944, 0.7489, 0.3449], ["Si", 0.7519, 0.4987, 0.3451], ["Si", 0.125, 0.125, 0.3019], ["Si", 0.375, 0.375, 0.3019], ["Si", 0.125, 0.625, 0.3019], ["Si", 0.375, 0.875, 0.3019], ["Si", 0.625, 0.125, 0.3019], ["Si", 0.875, 0.375, 0.3019], ["Si", 0.625, 0.625, 0.3019], ["Si", 0.875, 0.875, 0.3019], ["Si", 0.0, 0.0, 0.2588], ["Si", 0.25, 0.25, 0.2588], ["Si", 0.0, 0.5, 0.2588], ["Si", 0.25, 0.75, 0.2588], ["Si", 0.5, 0.0, 0.2588], ["Si", 0.75, 0.25, 0.2588], ["Si", 0.5, 0.5, 0.2588], ["Si", 0.75, 0.75, 0.2588], ["Si", 0.125, 0.375, 0.2156], ["Si", 0.375, 0.125, 0.2156], ["Si", 0.125, 0.875, 0.2156], ["Si", 0.375, 0.625, 0.2156], ["Si", 0.625, 0.375, 0.2156], ["Si", 0.875, 0.125, 0.2156], ["Si", 0.625, 0.875, 0.2156], ["Si", 0.875, 0.625, 0.2156], ["Si", 0.0, 0.25, 0.1725], ["Si", 0.25, 0.0, 0.1725], ["Si", 0.0, 0.75, 0.1725], ["Si", 0.25, 0.5, 0.1725], ["Si", 0.5, 0.25, 0.1725], ["Si", 0.75, 0.0, 0.1725], ["Si", 0.5, 0.75, 0.1725], ["Si", 0.75, 0.5, 0.1725], ["Si", 0.125, 0.125, 0.1294], ["Si", 0.375, 0.375, 0.1294], ["Si", 0.125, 0.625, 0.1294], ["Si", 0.375, 0.875, 0.1294], ["Si", 0.625, 0.125, 0.1294], ["Si", 0.875, 0.375, 0.1294], ["Si", 0.625, 0.625, 0.1294], ["Si", 0.875, 0.875, 0.1294], ["Si", 0.997, 0.0017, 0.086], ["Si", 0.2494, 0.2537, 0.0838], ["Si", 0.9971, 0.5039, 0.0858], ["Si", 0.2483, 0.7516, 0.0873], ["Si", 0.5041, 0.0007, 0.0856], ["Si", 0.7432, 0.2526, 0.086], ["Si", 0.4973, 0.501, 0.0846], ["Si", 0.7488, 0.7525, 0.082], ["Si", 0.121, 0.3843, 0.0413], ["Si", 0.3867, 0.131, 0.0423], ["Si", 0.1296, 0.8829, 0.0445], ["Si", 0.3691, 0.628, 0.0431], ["Si", 0.6123, 0.3667, 0.0421], ["Si", 0.8658, 0.123, 0.0436], ["Si", 0.6251, 0.882, 0.0373], ["Si", 0.8802, 0.6289, 0.0384], ["Si", 0.9655, 0.2741, 0.0057], ["Si", 0.2784, 0.9834, 0.003], ["Si", 0.0277, 0.7457, 0.9997], ["Si", 0.2239, 0.5326, 0.9972], ["Si", 0.5184, 0.2339, 0.992], ["Si", 0.7294, 0.034, 0.9921], ["Si", 0.4721, 0.7719, 0.0001], ["Si", 0.8456, 0.5028, 0.9773], ["O", 0.5762, 0.719, 0.8518], ["Ti", 0.4268, 0.9878, 0.5364], ["Ti", 0.3836, 0.3134, 0.6216], ["O", 0.3019, 0.7412, 0.4754], ["Ti", 0.1822, 0.3233, 0.5319], ["Ti", 0.1131, 0.127, 0.9292], ["O", 0.2684, 0.0011, 0.5587], ["O", 0.05, 0.2332, 0.539], ["O", 0.0839, 0.6117, 0.7846], ["Sc", 0.3393, 0.4346, 0.8094], ["Ti", 0.1085, 0.9062, 0.7067], ["O", 0.9612, 0.3771, 0.8641], ["O", 0.4965, 0.9632, 0.7139], ["O", 0.6276, 0.1205, 0.4417], ["O", 0.2264, 0.4503, 0.8618], ["O", 0.9756, 0.8023, 0.7209], ["O", 0.4062, 0.9869, 0.6311], ["O", 0.5976, 0.2924, 0.5198], ["O", 0.1333, 0.6486, 0.9848], ["Ti", 0.8781, 0.8806, 0.9158], ["Ti", 0.5083, 0.0602, 0.6689], ["O", 0.7251, 0.5327, 0.8585], ["Ti", 0.8035, 0.0802, 0.6815], ["Ti", 0.6193, 0.2307, 0.5685], ["O", 0.2186, 0.0407, 0.9601], ["O", 0.6985, 0.5453, 0.5277], ["O", 0.3977, 0.5736, 0.5488], ["O", 0.1416, 0.8891, 0.8222], ["O", 0.9916, 0.9263, 0.4686], ["O", 0.7529, 0.7789, 0.9058], ["Ti", 0.5984, 0.4141, 0.8535], ["O", 0.8067, 0.3496, 0.7702], ["O", 0.9608, 0.5023, 0.9434], ["O", 0.0812, 0.1583, 0.8209], ["Ti", 0.9666, 0.0442, 0.8401], ["O", 0.1849, 0.7357, 0.5583], ["Ti", 0.1153, 0.329, 0.8519], ["O", 0.9204, 0.4729, 0.5752], ["O", 0.1729, 0.3479, 0.794], ["O", 0.1933, 0.2387, 0.8963], ["Ti", 0.7505, 0.392, 0.7205], ["O", 0.8528, 0.9788, 0.5364], ["O", 0.1661, 0.8834, 0.6537], ["O", 0.4436, 0.2707, 0.9509], ["Sc", 0.6078, 0.6334, 0.913], ["O", 0.4383, 0.2227, 0.6699], ["O", 0.7914, 0.2494, 0.5744], ["Ti", 0.0669, 0.1835, 0.6708], ["O", 0.9379, 0.6374, 0.8691], ["O", 0.4515, 0.828, 0.546], ["O", 0.8861, 0.7238, 0.788], ["O", 0.9418, 0.6932, 0.5363], ["O", 0.5223, 0.71, 0.9577], ["O", 0.5175, 0.5056, 0.8081], ["O", 0.5792, 0.4031, 0.718], ["Ti", 0.0818, 0.6101, 0.5671], ["Ti", 0.857, 0.54, 0.5264], ["O", 0.8447, 0.3605, 0.9944], ["O", 0.9268, 0.4937, 0.4747], ["Ti", 0.2061, 0.1959, 0.7712], ["O", 0.995, 0.035, 0.6922], ["O", 0.4234, 0.8681, 0.7991], ["O", 0.6934, 0.3032, 0.8951], ["Sc", 0.04, 0.7345, 0.8312], ["O", 0.8179, 0.1192, 0.8534], ["Ti", 0.4189, 0.3693, 0.7151], ["O", 0.0137, 0.0232, 0.8984], ["O", 0.3326, 0.5044, 0.7374], ["O", 0.1161, 0.6218, 0.4416], ["Sc", 0.888, 0.1598, 0.5281], ["O", 0.1898, 0.1349, 0.6357], ["O", 0.2751, 0.4739, 0.9548], ["O", 0.0467, 0.3569, 0.6469], ["O", 0.2913, 0.2912, 0.5753], ["Ti", 0.3357, 0.7126, 0.5322], ["O", 0.1217, 0.5831, 0.6228], ["Ti", 0.8436, 0.8871, 0.7604], ["O", 0.9683, 0.8102, 0.9568], ["Ti", 0.4868, 0.6767, 0.8061], ["Sc", 0.5331, 0.4668, 0.5284], ["O", 0.631, 0.1402, 0.9725], ["Ti", 0.8958, 0.849, 0.5072], ["Ti", 0.2295, 0.6344, 0.7545], ["O", 0.3235, 0.0908, 0.8053], ["O", 0.1444, 0.4896, 0.5351], ["Ti", 0.8822, 0.3415, 0.6181], ["O", 0.12, 0.1167, 0.441], ["O", 0.8247, 0.2272, 0.4753], ["O", 0.8403, 0.5452, 0.7206], ["O", 0.4675, 0.4686, 0.4709], ["O", 0.7109, 0.8725, 0.7955], ["O", 0.0111, 0.2148, 0.9608], ["O", 0.538, 0.0857, 0.5626], ["Ti", 0.4899, 0.1591, 0.8254], ["O", 0.317, 0.425, 0.6591], ["O", 0.3729, 0.2735, 0.7588], ["Ti", 0.5584, 0.9046, 0.7651], ["O", 0.785, 0.39, 0.6573], ["O", 0.762, 0.9381, 0.7139], ["O", 0.3725, 0.8778, 0.9858], ["O", 0.5599, 0.7284, 0.7585], ["O", 0.1397, 0.2448, 0.718], ["O", 0.2289, 0.7985, 0.7409], ["Ti", 0.8775, 0.499, 0.8922], ["Ti", 0.248, 0.9888, 0.6162], ["O", 0.9066, 0.1785, 0.6426], ["O", 0.6632, 0.0731, 0.6476], ["O", 0.1862, 0.0231, 0.7444], ["O", 0.3135, 0.6375, 0.8053], ["O", 0.5255, 0.3558, 0.5959], ["O", 0.5022, 0.4849, 0.8948], ["O", 0.759, 0.1964, 0.7169], ["O", 0.7759, 0.7897, 0.473], ["O", 0.6194, 0.274, 0.8159], ["O", 0.2472, 0.286, 0.4796], ["O", 0.4463, 0.9993, 0.4785], ["O", 0.4186, 0.3038, 0.8484], ["Sc", 0.3487, 0.3749, 0.911], ["O", 0.7863, 0.0126, 0.9421], ["Ti", 0.1501, 0.4811, 0.6643], ["Ti", 0.959, 0.6365, 0.7412], ["Ti", 0.266, 0.9329, 0.7889], ["O", 0.105, 0.578, 0.7087], ["O", 0.5853, 0.073, 0.7834], ["O", 0.7409, 0.5292, 0.9415], ["Ti", 0.6978, 0.1454, 0.9002], ["Sc", 0.7634, 0.7353, 0.8419], ["O", 0.9116, 0.8701, 0.8538], ["Sc", 0.7533, 0.1775, 0.7874], ["O", 0.5619, 0.0923, 0.8733], ["O", 0.6234, 0.6282, 0.4382], ["O", 0.9029, 0.0298, 0.7816]]}, "structure_after_r2scan": {"lattice_angstrom": [[10.88, 0.0, 0.0], [0.0, 10.88, 0.0], [0.0, 0.0, 31.533]], "sites_fractional": [["Si", 0.0321, 0.0042, 0.4272], ["Si", 0.2149, 0.2298, 0.4344], ["Si", 0.0074, 0.527, 0.4319], ["Si", 0.2363, 0.7112, 0.4307], ["Si", 0.5134, 0.0304, 0.4313], ["Si", 0.743, 0.213, 0.434], ["Si", 0.5256, 0.5163, 0.425], ["Si", 0.7206, 0.7329, 0.4305], ["Si", 0.1131, 0.3745, 0.3913], ["Si", 0.3706, 0.137, 0.3905], ["Si", 0.1428, 0.8667, 0.3875], ["Si", 0.3753, 0.6151, 0.3851], ["Si", 0.6421, 0.3688, 0.3902], ["Si", 0.8776, 0.1106, 0.3882], ["Si", 0.614, 0.8778, 0.3898], ["Si", 0.8713, 0.6333, 0.388], ["Si", 0.9958, 0.2472, 0.3458], ["Si", 0.2566, 0.0032, 0.3452], ["Si", 0.0023, 0.7534, 0.3451], ["Si", 0.2439, 0.4919, 0.345], ["Si", 0.5031, 0.2548, 0.3464], ["Si", 0.7465, 0.9942, 0.3451], ["Si", 0.4961, 0.7502, 0.3447], ["Si", 0.7539, 0.4997, 0.345], ["Si", 0.125, 0.125, 0.3019], ["Si", 0.375, 0.375, 0.3019], ["Si", 0.125, 0.625, 0.3019], ["Si", 0.375, 0.875, 0.3019], ["Si", 0.625, 0.125, 0.3019], ["Si", 0.875, 0.375, 0.3019], ["Si", 0.625, 0.625, 0.3019], ["Si", 0.875, 0.875, 0.3019], ["Si", 0.0, 0.0, 0.2588], ["Si", 0.25, 0.25, 0.2588], ["Si", 0.0, 0.5, 0.2588], ["Si", 0.25, 0.75, 0.2588], ["Si", 0.5, 0.0, 0.2588], ["Si", 0.75, 0.25, 0.2588], ["Si", 0.5, 0.5, 0.2588], ["Si", 0.75, 0.75, 0.2588], ["Si", 0.125, 0.375, 0.2156], ["Si", 0.375, 0.125, 0.2156], ["Si", 0.125, 0.875, 0.2156], ["Si", 0.375, 0.625, 0.2156], ["Si", 0.625, 0.375, 0.2156], ["Si", 0.875, 0.125, 0.2156], ["Si", 0.625, 0.875, 0.2156], ["Si", 0.875, 0.625, 0.2156], ["Si", 0.0, 0.25, 0.1725], ["Si", 0.25, 0.0, 0.1725], ["Si", 0.0, 0.75, 0.1725], ["Si", 0.25, 0.5, 0.1725], ["Si", 0.5, 0.25, 0.1725], ["Si", 0.75, 0.0, 0.1725], ["Si", 0.5, 0.75, 0.1725], ["Si", 0.75, 0.5, 0.1725], ["Si", 0.125, 0.125, 0.1294], ["Si", 0.375, 0.375, 0.1294], ["Si", 0.125, 0.625, 0.1294], ["Si", 0.375, 0.875, 0.1294], ["Si", 0.625, 0.125, 0.1294], ["Si", 0.875, 0.375, 0.1294], ["Si", 0.625, 0.625, 0.1294], ["Si", 0.875, 0.875, 0.1294], ["Si", 0.9981, 0.0008, 0.0868], ["Si", 0.2493, 0.254, 0.0846], ["Si", 0.9983, 0.5034, 0.0861], ["Si", 0.2501, 0.75, 0.0878], ["Si", 0.5051, 0.0, 0.086], ["Si", 0.7456, 0.2507, 0.0864], ["Si", 0.4981, 0.502, 0.0854], ["Si", 0.749, 0.7528, 0.0829], ["Si", 0.1241, 0.3846, 0.0417], ["Si", 0.3856, 0.131, 0.0443], ["Si", 0.1307, 0.8827, 0.0461], ["Si", 0.3724, 0.6281, 0.0434], ["Si", 0.6149, 0.3686, 0.0437], ["Si", 0.8694, 0.1211, 0.0442], ["Si", 0.6277, 0.8816, 0.0379], ["Si", 0.8812, 0.631, 0.0401], ["Si", 0.9672, 0.275, 0.0073], ["Si", 0.2789, 0.9835, 0.0057], ["Si", 0.0297, 0.7457, 0.0022], ["Si", 0.2266, 0.5339, 0.9986], ["Si", 0.5186, 0.2328, 0.9956], ["Si", 0.731, 0.0343, 0.9939], ["Si", 0.474, 0.7735, 0.0012], ["Si", 0.8467, 0.5045, 0.9806], ["O", 0.5866, 0.7206, 0.8525], ["Ti", 0.445, 0.9809, 0.5331], ["Ti", 0.3513, 0.27, 0.6282], ["O", 0.3044, 0.7423, 0.4754], ["Ti", 0.1826, 0.3323, 0.5328], ["Ti", 0.1174, 0.1321, 0.9306], ["O", 0.2929, 0.0098, 0.5596], ["O", 0.0485, 0.2457, 0.5439], ["O", 0.0979, 0.6098, 0.7857], ["Sc", 0.3502, 0.4352, 0.8103], ["Ti", 0.1251, 0.9066, 0.7066], ["O", 0.972, 0.378, 0.8676], ["O", 0.5156, 0.9598, 0.7137], ["O", 0.6263, 0.1221, 0.4445], ["O", 0.2376, 0.4537, 0.8637], ["O", 0.992, 0.7998, 0.7226], ["O", 0.4238, 0.9904, 0.6326], ["O", 0.5694, 0.3043, 0.5354], ["O", 0.136, 0.6504, 0.987], ["Ti", 0.885, 0.8829, 0.9171], ["Ti", 0.5205, 0.0681, 0.6716], ["O", 0.7359, 0.5339, 0.8617], ["Ti", 0.8201, 0.0804, 0.682], ["Ti", 0.622, 0.2081, 0.5743], ["O", 0.2162, 0.0451, 0.9637], ["O", 0.7125, 0.5435, 0.529], ["O", 0.4087, 0.5723, 0.5473], ["O", 0.1541, 0.886, 0.8238], ["O", 0.9926, 0.923, 0.4692], ["O", 0.7613, 0.779, 0.9067], ["Ti", 0.6071, 0.4143, 0.8555], ["O", 0.8155, 0.3521, 0.7713], ["O", 0.9641, 0.5017, 0.9475], ["O", 0.0942, 0.1553, 0.8244], ["Ti", 0.9797, 0.0415, 0.8408], ["O", 0.1998, 0.7419, 0.5616], ["Ti", 0.127, 0.3328, 0.8539], ["O", 0.9296, 0.4735, 0.5777], ["O", 0.1832, 0.3448, 0.797], ["O", 0.2031, 0.2421, 0.8985], ["Ti", 0.7628, 0.3907, 0.7206], ["O", 0.8642, 0.9789, 0.5389], ["O", 0.183, 0.8854, 0.653], ["O", 0.4455, 0.2725, 0.9545], ["Sc", 0.6153, 0.6371, 0.9144], ["O", 0.4245, 0.2031, 0.6877], ["O", 0.7946, 0.2449, 0.5762], ["Ti", 0.0831, 0.1809, 0.673], ["O", 0.9515, 0.6365, 0.8722], ["O", 0.4611, 0.8219, 0.545], ["O", 0.8996, 0.7205, 0.79], ["O", 0.9506, 0.6959, 0.5383], ["O", 0.5246, 0.7135, 0.9585], ["O", 0.529, 0.5068, 0.8109], ["O", 0.5909, 0.394, 0.7199], ["Ti", 0.0932, 0.6181, 0.5682], ["Ti", 0.87, 0.5391, 0.5276], ["O", 0.8453, 0.3621, 0.998], ["O", 0.9364, 0.4898, 0.4761], ["Ti", 0.2197, 0.1896, 0.7747], ["O", 0.0065, 0.0321, 0.6938], ["O", 0.4402, 0.8674, 0.7978], ["O", 0.7021, 0.3017, 0.8983], ["Sc", 0.0521, 0.7307, 0.8324], ["O", 0.827, 0.1188, 0.8532], ["Ti", 0.4299, 0.3579, 0.7186], ["O", 0.0174, 0.0271, 0.9007], ["O", 0.3442, 0.4988, 0.74], ["O", 0.1186, 0.6238, 0.4438], ["Sc", 0.8924, 0.1606, 0.5283], ["O", 0.2209, 0.1415, 0.6367], ["O", 0.2797, 0.478, 0.956], ["O", 0.0582, 0.3533, 0.6485], ["O", 0.2892, 0.3123, 0.5777], ["Ti", 0.3426, 0.7107, 0.5311], ["O", 0.137, 0.5796, 0.6231], ["Ti", 0.86, 0.8846, 0.7608], ["O", 0.9709, 0.8146, 0.9597], ["Ti", 0.4997, 0.6792, 0.806], ["Sc", 0.5416, 0.4771, 0.5211], ["O", 0.6301, 0.139, 0.9781], ["Ti", 0.8976, 0.8488, 0.5083], ["Ti", 0.2425, 0.6318, 0.7544], ["O", 0.3374, 0.0864, 0.808], ["O", 0.1491, 0.5006, 0.5343], ["Ti", 0.8936, 0.3371, 0.6172], ["O", 0.1173, 0.1175, 0.4452], ["O", 0.8144, 0.2325, 0.4788], ["O", 0.8516, 0.5443, 0.721], ["O", 0.4654, 0.4568, 0.4665], ["O", 0.7278, 0.8737, 0.7975], ["O", 0.013, 0.2199, 0.9616], ["O", 0.5778, 0.0583, 0.5548], ["Ti", 0.4995, 0.1627, 0.8252], ["O", 0.3237, 0.4061, 0.6631], ["O", 0.3896, 0.2772, 0.7675], ["Ti", 0.5774, 0.9047, 0.7649], ["O", 0.7989, 0.3856, 0.6572], ["O", 0.7742, 0.9393, 0.7165], ["O", 0.3726, 0.8789, 0.988], ["O", 0.5823, 0.7261, 0.7601], ["O", 0.1494, 0.2405, 0.7206], ["O", 0.2462, 0.797, 0.7412], ["Ti", 0.887, 0.5002, 0.895], ["Ti", 0.269, 0.9864, 0.616], ["O", 0.9226, 0.1746, 0.6434], ["O", 0.6779, 0.0767, 0.6504], ["O", 0.1985, 0.0231, 0.7466], ["O", 0.3266, 0.6379, 0.8057], ["O", 0.5112, 0.2479, 0.6163], ["O", 0.5133, 0.4856, 0.8976], ["O", 0.7786, 0.1965, 0.7186], ["O", 0.7734, 0.788, 0.4758], ["O", 0.6333, 0.2749, 0.8178], ["O", 0.2461, 0.286, 0.4817], ["O", 0.4465, 0.9907, 0.4757], ["O", 0.4338, 0.3071, 0.8517], ["Sc", 0.3588, 0.3778, 0.9132], ["O", 0.7863, 0.0136, 0.9435], ["Ti", 0.1625, 0.4764, 0.6646], ["Ti", 0.9721, 0.6343, 0.7417], ["Ti", 0.2774, 0.9283, 0.789], ["O", 0.1177, 0.5742, 0.7095], ["O", 0.5995, 0.0737, 0.7843], ["O", 0.7439, 0.5331, 0.9448], ["Ti", 0.7089, 0.1439, 0.8977], ["Sc", 0.7742, 0.7347, 0.8425], ["O", 0.924, 0.8678, 0.8565], ["Sc", 0.7643, 0.1782, 0.7875], ["O", 0.5676, 0.093, 0.8734], ["O", 0.6199, 0.6261, 0.4429], ["O", 0.9197, 0.0262, 0.7834]]}, "definitions": "The barrier for holes is the channel's valence edge less the insulator's, and that for electrons is the insulator's conduction edge less the channel's. By our own rule, the glass's valence edge passes over one filled level for every 20 anions, which in oxides usually puts it 0.2 to 0.7 eV under the highest, and with nitrogen can put it further. Its conduction edge passes over up to as many empty levels that are spread over fewer than ten atoms.", "notes_on_the_results": {"why_null": "Most of this design's stacks have no gap, so charge can cross their interfaces and pin the line-up. The mean barriers are left null, as are those of each stack with no gap."}, "run_times": ["r²SCAN and HSE06 on the channel's crystal in our DFT code (8 atoms): 26 s on 16 vCPUs (Intel Xeon).", "melt, quench and vibrations of the glass with PET-MAD, 6 runs (116 atoms): 2,890 to 3,212 s each on 4 vCPUs (AMD EPYC).", "r²SCAN relaxation of the glass in our DFT code, 6 runs (116 atoms): 188 to 432 s each on 16 vCPUs (AMD EPYC, Intel Xeon).", "levels of the glass in our DFT code, once with HSE06 and twice with dielectric-dependent PBE0, 6 runs (116 atoms): 326 to 582 s each on 16 vCPUs (AMD EPYC, Intel Xeon).", "melt and quench of the insulator on the channel with PET-MAD, 10 runs (220 atoms): 549 to 1,225 s each on 16 vCPUs (AMD EPYC, Intel Xeon).", "r²SCAN relaxation of the stack in our DFT code, 10 runs (220 atoms): 139 to 567 s each on 16 vCPUs (AMD EPYC, Intel Xeon)."]}